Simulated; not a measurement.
{"formula": "LaCu2Zn3", "space_group": "P6/mmm", "property": "optical response and colour of a metal", "method": {"name": "r²SCAN", "program": "dft", "known_error": "In our tests on 21 metals, its reflectance near 633 nm missed the measured one by 4 percentage points in the median, but by 19 to 28 in copper, TiN and AuAl₂, and in an earlier test by 38 in VN."}, "notes": ["The spectrum is that of independent particles, without local fields or spin–orbit coupling. The free electrons' damping isn't calculated, but taken as 0.1 eV. The transitions between bands are smeared by 0.1 eV, and their lifetimes, which would smooth peaks and dips, are left out.", "A reflectance is a flat surface's at normal incidence, and the colour is that of its mirror reflection in daylight. They and ε are means over polarisations. The film is free-standing and has that mean ε, and the sunlight is AM1.5G. The sphere is far smaller than the wavelength, and a value for a range is a mean over photon energy. The dip is the lowest clear local minimum from 390 to 750 nm, and its place is only rough.", "r²SCAN puts the filled d bands of Cu too high, so any transitions from them begin too low, in a true metal by some tenths of an eV. r²SCAN misplaces the f levels of La, so the transitions from or to them are unreliable.", "The lowest plasmon is taken as the first energy at which ε₁ rises through zero with an ε₂ under 2, or under 5 if that zero is sharp. The strongest peak of energy loss can lie far higher. Over 8 eV ε₁ often grazes zero, so the plasmon can be many eV wide, and another zero could have counted. Its energy hasn't been tested against measurement."], "values": {"unscreened_plasma_energy_of_free_electrons_eV": 5.17, "least_unscreened_plasma_energy_over_polarisations_eV": 4.99, "polarisation_of_plasmon_and_onset": "none, as they are those of the mean ε", "lowest_plasmon_eV": 12.64, "interband_onset_eV": null, "reflectance_percent": {"450 nm": 57, "550 nm": 52, "633 nm": 61, "650 nm": 64}, "permittivity_at_633_nm": {"ε1": -7.1, "ε2": 13}, "dip_in_reflectance": {"wavelength_nm": 550, "reflectance_percent": 52}, "interband_ε2": {"0.5 eV": 64, "0.75 eV": 60, "1 eV": 42, "1.25 eV": 27, "1.5 eV": 22, "2 eV": 13, "3 eV": 8.4, "5 eV": 8.3}, "plasmonic_quality_−ε1/ε2_at_633_nm": 0.54, "colour_CIELAB": {"L*": 79, "a*": 3, "b*": -2, "C*": 3}, "sunlight_absorbed_by_an_opaque_piece_percent": 34, "daylight_through_a_10_nm_film_percent": 29, "width_of_hyperbolic_range_eV": 0.0, "absorption_of_a_small_sphere_in_water_um2_per_um3": {"400 to 700 nm": 22, "700 to 1350 nm": 4.4}, "mean_interband_ε2_from_800_to_2500_nm": 43}, "structure": {"cell": {"a": 5.257, "c": 4.216}, "sites": [["La", "1a", 0, 0, 0], ["Cu", "2c", "1/3", "2/3", 0], ["Zn", "3g", 0.5, 0, 0.5]], "relaxed_in": "r²SCAN", "starting_structure": "a calculated one from the Open Quantum Materials Database"}, "ground_state": {"method": "r²SCAN", "program": "dft", "energy_above_hull_meV_per_atom": 0, "magnetic_order": "none"}, "notes_on_the_results": {"notes": ["The free electrons' plasma energy is 5.17 eV (5.0 across c and 5.5 along c). The mean ε₁ first rises through zero at 3.54 eV, but with an ε₂ of 7.3 that is too damped to count as a plasmon. The lowest zero that is sharp, or has little loss, is the plasmon at 12.64 eV.", "Up to 8 eV, the mean ε₂ of the transitions between bands has a local peak of 12 at 4.1 eV. It is already over 1 at 0.3 eV, the lowest energy that is looked at, so no onset is given. A clear window, in which it stays under 1 just above the plasmon, is looked for only where the plasmon lies under 5 eV.", "At 633 nm, depending on the polarisation, it reflects 59% across c and 67% along c, a contrast of 8 points.", "Between 0.5 and 5 eV, a small sphere of it in water absorbs with its most prominent peak at 3.24 eV, where its cross-section for each volume is 48 μm² per μm³ and ε is −2.1 + 5.6i. By 5 eV that cross-section has risen further, to 66. The sphere's plasmon needs ε₁ near −3.5 and a small ε₂.", "From 4.07 eV to 4.71 eV, ε₁ is negative for one polarisation and positive for another. But to count as hyperbolic it has to be larger in size than ε₂ in both, and no such range is 0.05 eV wide. Within that stretch it comes nearest at 4.48 eV, where ε is −3.5 + 9.5i across c and 2.6 + 8.6i along c."]}, "run_times": {"this_property": ["r²SCAN single point with independent-particle optics (6 atoms, 640 k-points, 87 bands, k·p interpolation between the k-points): 49 s on 4 vCPUs (AMD EPYC)."]}}